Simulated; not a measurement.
{"formula": "Ba2Cu2ThS5", "space_group": "C2/m", "property": "surface energy and band edges", "of": {"face": "(0 0 1)", "terminations": ["S, with Th at 0.59 Å beneath it as cut", "Cu, with BaS at 0.11 Å beneath it as cut"]}, "method": {"name": "r²SCAN on a slab, with HSE06 for the band edges that are marked so", "program": "dft", "known_error": "In our tests on ten faces, ionisation energies were on average 0.4 eV off in HSE06 and 0.8 in r²SCAN, and up to 1.1 and 1.7 too low (MgO), and seven faces' affinities 0.3 and 0.4 eV off on average, and up to 0.9 and 1.2; the surface energy is untested."}, "notes": ["The band edges are the crystal's own, and leave out the face's states in the gap, which either side may hold.", "The cut breaks 10.6 Ba–S (3.44 to 3.50 Å), 3.5 Cu–S (2.37 Å) and 3.5 Th–S (2.76 Å) bonds per nm², besides 7.1 Cu–Th (3.31 Å) contacts, for the two new faces together.", "The slab's two sides differ, so its energy and stress are their means, and any pair of numbers is in the order of the terminations.", "The slab is bare and stoichiometric. A learned potential (PET-OMat) chose its cut and starting positions, from which r²SCAN relaxed it, with its middle held. A reconstruction may have been missed.", "The values leave out spin–orbit coupling.", "The remaining notes are on the crystal's structure and ground state.", "r²SCAN puts Cu's and Ag's filled d levels too high, so such a compound's gap is typically 0.6 to 1.1 eV too narrow, and can close."], "values": {"mean_surface_energy_J_per_m2": 0.68, "ionisation_energy_eV": [4.41, 3.96], "electron_affinity_eV": [3.31, 2.85], "ionisation_energy_hse06_eV": [4.97, 4.55], "electron_affinity_hse06_eV": [3.23, 2.81], "filled_surface_states_above_valence_top_eV": 0.51, "mean_tensile_surface_stress_averaged_over_directions_N_per_m": -0.1, "outer_atoms_move_out_from_slab_middle_A": [{"S": -0.06}, {"Cu": -0.34}]}, "structure": {"cell": {"a": 13.657, "b": 4.128, "c": 9.44, "beta": 115.47}, "sites": [["Ba", "4i", 0.1759, 0, 0.6901], ["Cu", "4i", 0.4471, 0, 0.7014], ["Th", "2a", 0, 0, 0], ["S", "2d", 0, 0.5, 0.5], ["S", "4i", 0.1453, 0, 0.3127], ["S", "4i", 0.3867, 0, 0.0694]], "relaxed_in": "r²SCAN", "starting_structure": "a measured one from the Crystallography Open Database", "slab": {"atoms": 30, "thickness_A": 25.6, "surface_cell": {"a": 4.13, "b": 7.13, "gamma": 106.8}}}, "ground_state": {"method": "r²SCAN", "program": "dft", "energy_above_hull_meV_per_atom": 0, "magnetic_order": "none"}, "notes_on_the_results": {"notes": ["Another cut of this face gives 0.78 J/m²."]}, "run_times": {"this_property": ["The learned potential PET-OMat, first guess at the structure, which DFT may not use (10 atoms): 11 s on 4 vCPUs (AMD EPYC).", "The learned potential PET-OMat, screening and relaxations of candidate slabs, 3 runs (at most 128 atoms): from 35 s (1 face) to 4.8 min (15 faces) on 16 vCPUs, summing to 6.0 min.", "r²SCAN relaxation in a fixed cell, 8 runs (cell with vacuum): from 18 s (30 atoms, 8 k-points, 4 steps) to 43 s (30 atoms, 36 k-points, 5 steps) on 16 vCPUs, summing to 3.8 min.", "r²SCAN single point, 10 runs: from 10 s (20 atoms, 4×4×4 k-mesh) to 49 s (60 atoms, 16 k-points, cell with vacuum) on 16 vCPUs, summing to 3.6 min.", "r²SCAN single point, 9 runs: from 8 s (10 atoms, 45 k-points) to 67 s (30 atoms, 8 k-points, cell with vacuum) on 4 vCPUs, summing to 5.3 min.", "r²SCAN single point with band energies, 4 runs (cell with vacuum): from 43 s (40 atoms, 21 k-points, bands at 21 k-points) to 88 s (60 atoms, 16 k-points, bands at 20 k-points) on 16 vCPUs (AMD EPYC), summing to 4.3 min.", "r²SCAN single point with band energies, 2 runs (10 atoms, bands at 1 k-point): 7 s (36 k-points) and 12 s (81 k-points) on 4 vCPUs (AMD EPYC).", "HSE06 single point with band energies (10 atoms, 81 k-points, bands at 1 k-point): 25 s on 16 vCPUs (AMD EPYC).", "HSE06 single point, 4 runs (cell with vacuum): from 32 s (30 atoms, 3 k-points) to 95 s (40 atoms, 6 k-points) on 16 vCPUs (AMD EPYC), summing to 4.0 min.", "Together these used 6.3 vCPU-hours.", "These runs were for 4 cuts of its faces together."]}}